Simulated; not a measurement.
{"formula": "EuS", "space_group": "Fm-3m", "property": "the elastic constants, and the bulk, shear and Young's moduli, in a hybrid", "method": {"name": "small strains in a hybrid, starting from the crystal as relaxed in r²SCANh", "program": "dft", "run_in": "r²SCANh", "in_general": "The crystal is strained slightly along each independent direction, in the hybrid that relaxed it and its own magnetic order. Each cell's atoms are relaxed on a coarse k-mesh, and r²SCAN's change of stress on a fine one corrects for that, except in a magnetic or correlated insulator, or where a strain nearly closes r²SCAN's gap. The moduli are Hill's means at 0 K. The DFT code relaxes the crystal and each strained cell's atoms, and gives the stresses. Our own scripts combine them and fit the constants."}, "caution": "Some of these results are doubtful; see the notes after them.", "structure": {"cell": {"a": 5.933}, "sites": [["Eu", "4a", 0, 0, 0], ["S", "4b", 0.5, 0.5, 0.5]], "relaxed_in": "r²SCANh", "starting_structure": "a measured one from the Crystallography Open Database"}, "values": {"bulk_modulus_in_GPa": 52, "shear_modulus_in_GPa": 39, "Young's_modulus_in_GPa": 93}, "notes_on_the_results": {"notes": ["The DFT code strained the relaxed crystal in r²SCANh. Its largest moment is 6.86 μB. Its stresses are corrected for a coarse k-mesh by runs of r²SCAN. r²SCAN has next to no gap there, so that correction is rough. With unscreened exchange a metal's shear constants may be further off.", "Elastic constants in GPa (atoms relaxed under strains of about 2%): C₁₁ = 131, C₁₂ = 12.4, C₄₄ = 29.1.", "A polycrystal, by Hill's mean: bulk modulus 52.0 GPa, shear modulus 38.9 GPa, Young's modulus 93.4 GPa, Poisson's ratio 0.20.", "With 1,331 k-points on the coarse mesh in place of 1,024, the bulk and shear moduli are 52.0 and 38.9 GPa, and single strains' stiffnesses move by up to 1%.", "Held at the hybrid's lattice and not its own, and with its atoms relaxed, r²SCAN gives a bulk modulus of 48.2 GPa and a shear modulus of 38.5 GPa."], "on_the_method": {"caveats": ["The DFT code strained the relaxed crystal in r²SCANh. Its largest moment is 6.86 μB. Its stresses are corrected for a coarse k-mesh by runs of r²SCAN.", "r²SCAN has next to no gap there, so that correction is rough. With unscreened exchange a metal's shear constants may be further off.", "With 1,331 k-points on the coarse mesh in place of 1,024, the bulk and shear moduli are 52.0 and 38.9 GPa, and single strains' stiffnesses move by up to 1%."]}}, "run_times": {"this_calculation": ["r²SCAN relaxation in a fixed cell for the elastic constants, 3 runs (2 atoms, 20×20×20 k-mesh, spin-polarised, 1 step): 30 to 75 s each on 16 vCPUs (Intel Xeon), summing to 3.0 min.", "r²SCANh relaxation in a fixed cell for the elastic constants, 3 runs (2 atoms, 1,024 k-points, spin-polarised, 1 step): 76 s to 3.3 min each on 16 vCPUs, summing to 6.9 min.", "r²SCAN single point for the elastic constants, 6 runs (2 atoms, spin-polarised): from 4 s (1,024 k-points) to 17 s (20×20×20 k-mesh) on 4 vCPUs (AMD EPYC), summing to 72 s.", "r²SCAN single point for the elastic constants, 2 runs (2 atoms, 20×20×20 k-mesh, spin-polarised): 33 to 41 s each on 16 vCPUs (Intel Xeon).", "r²SCANh single point for the elastic constants, 2 runs (2 atoms, 11×11×11 k-mesh, spin-polarised): 2.0 to 5.5 min each on 16 vCPUs.", "Together these used 5.0 vCPU-hours."]}}